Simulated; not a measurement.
{"formula": "PdCuIn4", "space_group": "I422", "property": "relaxed structure and formation energy", "method": {"name": "r²SCAN", "program": "dft", "known_error": "On alloys and other crystals with few anions or none in our tests, it missed measured formation enthalpies by 0.05 eV per atom and volumes by 1.5% on average. Its competing phases and elements may have used any of our builds. Put on one zero, their energies agreed within 0.13 meV per atom in nine of ten, but about one magnetic run in fifty ended in another state."}, "notes": ["A learned potential took the relaxation's first steps, and DFT finished it. No distortion of lower symmetry was looked for, except any that an order of spins or orbitals brings, so the crystal may be unstable against one.", "The hull is built from a list of measured and predicted phases of these elements, in the same method. Most of those were relaxed by a learned potential and then loosely by DFT, which in a few left the potential's cell as it was.", "In our tests the cohesive energies of 22 transition metals missed by 0.4 eV per atom on average, and a compound carries its elements' errors in proportion.", "The states at the Fermi level are averaged over about 0.1 eV.", "The formation energy is relative to fcc Pd (ferromagnetic in r²SCAN, unlike the real metal; the moments lower that metal by about 10 meV per Pd atom), fcc Cu and tetragonal In.", "Our list of phases has no other structure of this formula, so none was compared."], "structure": {"cell": {"a": 6.669, "c": 5.371}, "sites": [["Pd", "2a", 0, 0, 0], ["Cu", "2b", 0, 0, 0.5], ["In", "8j", 0.1613, 0.6613, 0.25]], "relaxed_in": "r²SCAN", "before_relaxation": {"source": "a calculated one from the Alexandria database", "space_group": "I422", "cell": {"a": 6.707, "c": 5.554}, "sites": [["Pd", "2a", 0, 0, 0], ["Cu", "2b", 0, 0, 0.5], ["In", "8j", 0.1623, 0.6623, 0.25]]}}, "values": {"formation_energy_eV_per_atom": -0.233, "energy_above_hull_meV_per_atom": 54, "cohesive_energy_eV_per_atom": 3.16, "band_gap_eV": 0.0, "states_at_fermi_level_per_eV_per_atom": 0.38, "unenhanced_sommerfeld_coefficient_mJ_per_K2_per_mol_of_atoms": 0.89, "density_g_per_cm3": 8.75, "volume_Å3_per_atom": 19.9, "magnetic_order": "none", "dimensions_of_bonding": 3, "is_polar": false, "nearest_neighbours_Å": {"Pd–Cu": 2.69, "Pd–In": 2.84}, "neighbours": {"Pd": "2 Cu at 2.69 Å and 8 In at 2.84 Å", "Cu": "2 Pd at 2.69 Å and 8 In at 2.84 Å", "In": "2 Pd at 2.84 Å, 2 Cu at 2.84 Å and 11 In at 3.04 to 3.54 Å"}, "lowest_mixture_of_other_formulas": [{"formula": "Pd3In7", "space_group": "Im-3m", "share_of_atoms": 0.556, "formation_energy_eV_per_atom": -0.458, "structure_is_from": "the Materials Project"}, {"formula": "CuIn2", "space_group": "Fm-3m", "share_of_atoms": 0.333, "formation_energy_eV_per_atom": -0.078, "structure_is_by_analogy": true}, {"formula": "CuIn", "space_group": "P6/mmm", "share_of_atoms": 0.111, "formation_energy_eV_per_atom": -0.061, "structure_is_from": "Alexandria"}], "energy_above_that_mixture_meV_per_atom": 54}, "notes_on_the_results": {"notes": ["The relaxed crystal is itself among the listed phases, one from Alexandria.", "No lower state came from starting with parallel spins."]}, "run_times": {"relaxation_and_ground_state": ["The learned potential PET-MAD, first guess at the structure, which DFT may not use (6 atoms): 11 s on 4 vCPUs (AMD EPYC).", "r²SCAN single point, 5 runs (6 atoms): from 6 s (256 k-points, light settings) to 14 s (96 k-points, spin-polarised) on 4 vCPUs (AMD EPYC), summing to 51 s.", "r²SCAN relaxation (6 atoms, 7×7×7 k-mesh, 4 steps): 13 s on 4 vCPUs (AMD EPYC).", "r²SCAN relaxation (6 atoms, 9×9×9 k-mesh, 5 steps): 12 s on 16 vCPUs (AMD EPYC).", "r²SCAN single point with band energies (6 atoms, 360 k-points, bands at 163 k-points): 16 s on 4 vCPUs (AMD EPYC).", "Together these used 9.3 vCPU-minutes."]}}